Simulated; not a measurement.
{"formula": "Ca2Ni4Ge3Si", "space_group": "P-4m2", "property": "electric field gradients and quadrupole couplings", "method": {"name": "r²SCAN", "program": "our DFT code", "known_error": "In our tests on 74 crystals, 83 quadrupole couplings of various elements lay typically 10% from the measured ones, and within 25% four times in five, though small ones can be far off."}, "notes": ["The gradients are for atoms at rest. Vzz is the tensor's principal value of largest size. A coupling is the size of eQVzz/h, for the isotope's tabulated quadrupole moment Q (Stone, IAEA, INDC(NDS)-0833, 2021). A site's number counts its element's sites in the structure's order."], "caution": "Some of these results are doubtful; see the notes after them.", "values": {"sites": {"Ca": {"Vzz_1e21_V_per_m2": 0.78, "asymmetry": 0.27, "Vzz_axis": "along c", "isotope": "43Ca", "quadrupole_coupling_size_MHz": 0.772, "highest_NQR_line_MHz": 0.164}, "Ni1": {"Vzz_1e21_V_per_m2": 0.13, "asymmetry": 0.0, "isotope": "61Ni", "quadrupole_coupling_size_MHz": 0.499, "highest_NQR_line_MHz": 0.25}, "Ni2": {"Vzz_1e21_V_per_m2": 0.21, "asymmetry": 0.0, "isotope": "61Ni", "quadrupole_coupling_size_MHz": 0.834, "highest_NQR_line_MHz": 0.417}, "Ni3": {"Vzz_1e21_V_per_m2": -1.81, "asymmetry": 0.17, "isotope": "61Ni", "quadrupole_coupling_size_MHz": 7.1, "highest_NQR_line_MHz": 3.57}, "Ge1": {"Vzz_1e21_V_per_m2": -9.05, "asymmetry": 0.0, "isotope": "73Ge", "quadrupole_coupling_size_MHz": 42.9, "highest_NQR_line_MHz": 7.14}, "Ge2": {"Vzz_1e21_V_per_m2": null}, "Si": {"Vzz_1e21_V_per_m2": -3.57, "asymmetry": 0.0}}}, "structure": {"cell": {"a": 4.025, "c": 9.746}, "sites": [["Ca", "2g", 0, 0.5, 0.2519], ["Ni", "1a", 0, 0, 0], ["Ni", "1b", 0.5, 0.5, 0], ["Ni", "2g", 0, 0.5, 0.6244], ["Ge", "1c", 0.5, 0.5, 0.5], ["Ge", "2g", 0, 0.5, 0.8719], ["Si", "1d", 0, 0, 0.5]], "relaxed_in": "r²SCAN", "starting_structure": "a calculated one from the Alexandria database"}, "ground_state": {"method": "r²SCAN", "program": "our DFT code", "energy_above_hull_meV_per_atom": 33, "magnetic_order": "none"}, "notes_on_the_results": {"notes": ["In 10²¹ V/m², Vzz comes out as +0.04 (asymmetry 0.41) at Ge2. That isn't given as a value, since it changes much with the k-points.", "The gradient at Ni1, Ni2 and Ni3 is less sure than the known error says. In our repeats of gradients over 0.3 × 10²¹ V/m² that passed our other checks, our DFT code's and VASP's sizes differed by over a quarter at 17 of 48 sites of Ni and 12 of 44 of Ir, against 4% of all others.", "At Ni1, Ni2, Ni3, Ge1 and Si, a coarser mesh of k-points may change the gradient by up to a quarter, or by 0.04 × 10²¹ V/m² where it is small."]}, "run_times": {"this_property": ["Our DFT code, r²SCAN single point with electric field gradients (10 atoms, 2,400 k-points): 35 s on 16 vCPUs (AMD EPYC).", "Our DFT code, r²SCAN single point with electric field gradients (10 atoms, 1,152 k-points): 77 s on 4 vCPUs (AMD EPYC).", "Together these used 14 vCPU-minutes."]}}